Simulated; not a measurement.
{"formula": "MgAu6", "space_group": "P4/mmm", "property": "Bader charges", "method": {"name": "r²SCAN, with Bader's analysis of the density", "program": "our DFT code", "known_error": "In our tests on over 100 crystals, our DFT code's and VASP's mean charges of an element differed by 0.01 e in the median, and by about 0.3 e at most, in perchlorates, where our DFT code's match a calculation with all the electrons."}, "notes": ["Sites are numbered by element in the order of the structure's list, and are given only where an element's atoms differ by 0.05 e or more.", "A Bader charge is not an oxidation state: in a salt it's usually smaller, and in an alloy it also counts how the atoms share the space.", "Our own script averages the atoms' charges, and gives any maximum of the density on a bond between two like atoms of a non-metal or metalloid to those atoms.", "Electrons between the atoms, as in an electride, count as an atom's unless the density has a maximum there.", "The values leave out spin–orbit coupling."], "caution": "The crystal's structure or ground state is in some doubt; see the notes after the results.", "values": {"mean_charges_e": {"Mg": 1.66, "Au": -0.28}, "charges_of_unlike_sites_e": {"Au1": -0.08, "Au2": -0.5, "Au3": -0.27}, "mean_basin_volumes_Å3": {"Mg": 5.5, "Au": 21.0}}, "structure": {"cell": {"a": 4.02, "c": 8.124}, "sites": [["Mg", "1a", 0, 0, 0], ["Au", "1b", 0, 0, 0.5], ["Au", "1c", 0.5, 0.5, 0], ["Au", "4i", 0, 0.5, 0.2565]], "relaxed_in": "r²SCAN", "starting_structure": "a calculated one from the Alexandria database"}, "ground_state": {"method": "r²SCAN", "program": "our DFT code", "energy_above_hull_meV_per_atom": 65, "magnetic_order": "none"}, "notes_on_the_results": {"notes": ["The remaining notes are on the crystal's structure and ground state.", "Another structure of this formula, one from our own calculations in space group C2/m, lies 64 meV per atom below the crystal."]}, "run_times": {"this_property": ["Our DFT code, r²SCAN single point with Bader charges (7 atoms, 648 k-points): 20 s on 4 vCPUs (AMD EPYC)."]}}